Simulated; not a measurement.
{"formula": "Y2GeMoO8", "space_group": "I-4", "property": "piezoelectric response", "method": {"name": "r²SCAN, from the Berry phases and stresses of strained cells, the Born charges and the vibrations at Γ, at 0 K", "program": "dft", "known_error": "In our tests of r²SCAN on three crystals like wurtzite, d₃₃ was 2 to 20% from the measured one, and a soft crystal's coefficients, or those whose electrons' and atoms' parts largely cancel, can be much further off."}, "notes": ["The coefficients are the independent ones of one domain, in Voigt's notation, with x along a and y in the plane of a and b. e is for a held strain, and d for a free crystal. Both change sign in the inverted crystal.", "The remaining notes are on the crystal's structure and ground state.", "The gap in r²SCAN is typically 20 to 30% too narrow, by our tests."], "caution": "Some of these results are doubtful; see the notes after them.", "values": {"largest_longitudinal_e_C_per_m2": 1.52, "largest_longitudinal_d_pC_per_N": null, "largest_shear_d_pC_per_N": null, "size_of_hydrostatic_d_pC_per_N": 0.0, "largest_longitudinal_g_mV_m_per_N": null, "largest_thickness_coupling_k2_percent": 8.3, "largest_shear_thickness_coupling_k2_percent": 46.7, "largest_clamped_film_e31f_C_per_m2": 3.11, "largest_harvesting_figure_GPa": 51.8, "e_C_per_m2": {"e14": -1.25, "e15": -0.49, "e31": -0.26, "e36": -1.27}, "d_pC_per_N": null, "elastic_constants_GPa": {"C11": 262, "C12": 139, "C13": 93.2, "C33": 235, "C44": 31.3, "C66": 37.3, "C16": -46.2}}, "structure": {"cell": {"a": 5.093, "c": 11.037}, "sites": [["Y", "2a", 0, 0, 0], ["Y", "2c", 0, 0.5, 0.25], ["Ge", "2b", 0, 0, 0.5], ["Mo", "2d", 0, 0.5, 0.75], ["O", "8g", 0.1559, 0.2418, 0.8318], ["O", "8g", 0.1671, 0.7575, 0.4134]], "relaxed_in": "r²SCAN", "starting_structure": "a guess, made by putting other elements into another crystal's structure, and relaxing or resizing it with learned potentials"}, "ground_state": {"method": "r²SCAN", "program": "dft", "energy_above_hull_meV_per_atom": 0, "magnetic_order": "none"}, "notes_on_the_results": {"notes": ["Strain coefficients, for a free crystal, as calculated but too unsure to count: d₁₄ = −39.9, d₁₅ = −15.6, d₃₁ = −215 and d₃₆ = −567 pC/N.", "The longitudinal e is largest in size along (x, y, z) = (0.66, 0.48, 0.58), at −1.52 C/m². Of that, +0.03 comes from the electrons with the atoms held, and −1.55 from the atoms' shifts.", "A plate's most nearly longitudinal thickness vibration has a coupling k² of up to 8.3%, with the plate's normal along (x, y, z) = (0.67, 0.42, 0.61). Along it, the static permittivity with the cell held is 15.5, and the stiffness against stretching is 187 GPa. A shear thickness vibration's k² is up to 46.7%, with the normal along (x, y, z) = (0.26, 0.84, 0.47). Its motion is along (x, y, z) = (0.95, −0.32, 0.00), with an e of 1.03 C/m² in size and a stiffness at zero field of 8.5 GPa. The static permittivity along that normal is 16.1.", "In a film that its substrate holds in the plane, the transverse coefficient e₃₁,f, which is the charge on its faces for a stretch in the plane, is up to 3.11 C/m² in size, with the film's normal along (x, y, z) = (0.43, 0.77, 0.48). With that normal, e₃₁,f is +3.11 C/m² for a stretch along (x, y, z) = (0.88, −0.47, −0.04), against +1.25 for one across that. Of the +3.11, +0.01 comes from the electrons with the atoms held, and +3.10 from the atoms' shifts. The harvesting figure e₃₁,f²/ε is up to 51.8 GPa, with the normal along (x, y, z) = (0.45, 0.62, 0.64), where e₃₁,f is 2.97 C/m² in size and the film's relative permittivity is 19.2.", "The strain coefficients d are too unsure to count one by one, since together they would change by more than a quarter with C₁₁, C₂₂, … C₆₆ each 1 GPa stiffer and the vibrations stiffer by their likely error. Most of that change comes from the vibrations, the lowest of which is at 99 cm⁻¹. So stiffened, the largest longitudinal d would be 59.5 pC/N, a plate's largest voltage coefficient g would be 237 mV m/N and the largest shear coefficient would be 233 pC/N. The crystal isn't polar, so an equal pressure on all sides gives no polarisation.", "Those oversensitive figures came out as follows: the largest longitudinal d 152.8 pC/N, a plate's largest g 409.5 mV m/N and the largest shear coefficient 711.1 pC/N."]}, "run_times": {"this_property": ["r²SCAN DFPT Γ-point phonons, permittivity and Born charges with their ground state (12 atoms, 128 k-points, further k-points of its own for the field's response): 25 s on 16 vCPUs (AMD EPYC).", "r²SCAN single point with Berry-phase polarisation, 5 runs (12 atoms, 5×5×5 k-mesh): 8 to 19 s each on 4 vCPUs (AMD EPYC), summing to 72 s.", "Together these used 11 vCPU-minutes."]}}